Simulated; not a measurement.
{"formula": "Cu3Cr2O8", "space_group": "P-1", "property": "magnetocrystalline anisotropy and orbital moments", "method": {"name": "r²SCAN with spin–orbit coupling, by second variation with a local stand-in for r²SCAN's exchange–correlation kernel in the spins' response", "program": "dft", "known_error": "On insulators with first-row d³ or high-spin d⁵ ions in our tests, it missed the measured anisotropy by up to 0.35 meV per magnetic atom."}, "notes": ["The finest k-mesh has 2,240 points, with 93 empty bands and a smearing of 0.1 eV.", "The remaining notes are on the crystal's structure and ground state.", "In our tests on ten oxides and oxychlorides of divalent Cu, the gap in r²SCAN with a U missed measured ones by 0.4 eV on average, and was from 1.0 too narrow to 0.4 too wide.", "r²SCAN+U can choose the wrong magnetic order, or give one to a crystal that really has none."], "caution": "Some of these results are doubtful; see the notes after them.", "values": {"anisotropy_constant_MJ_per_m3": null}, "structure": {"cell": {"a": 5.109, "b": 5.332, "c": 6.427, "alpha": 71.22, "beta": 89.05, "gamma": 68.64}, "sites": [["Cu", "1a", 0, 0, 0], ["Cu", "2i", 0.2892, 0.2226, 0.3116], ["Cr", "2i", 0.3606, 0.3607, 0.7801], ["O", "2i", 0.1273, 0.6861, 0.6712], ["O", "2i", 0.2371, 0.2059, 0.0199], ["O", "2i", 0.3124, 0.6404, 0.1738], ["O", "2i", 0.3746, 0.1559, 0.6182]], "relaxed_in": "r²SCAN+U (U = 3 eV on Cu and 1 eV on Cr)", "starting_structure": "a calculated one from the Open Quantum Materials Database"}, "ground_state": {"method": "r²SCAN+U", "program": "dft", "energy_above_hull_meV_per_atom": 57, "magnetic_order": "ferrimagnetic"}, "notes_on_the_results": {"notes": ["None of the figures below is given as a value, since r²SCAN loses the gap that the crystal has in its ground state.", "Spin–orbit coupling is added to the collinear state by second variation. In r²SCAN the spin moments within atomic spheres are Cu1 0.48, Cu2 0.50, Cr −0.45, O1 0.07, O2 0.10, O3 0.08, O4 0.09 μB. This calculation leaves out the U, so its moments and gap differ from the ground state's. The net spin moment gives μ₀M = 0.08 T. The magnetic atoms are taken to be those of Cu1, Cu2 and Cr.", "The easiest direction comes out as [0.70 −0.30 1]. Spins along [1 −0.75 −0.23] cost 0.087 meV per magnetic atom more, and along [0.38 1 −0.41], the hardest, 0.125. The barrier between the first two is K = 0.46 MJ/m³, to within about 0.01 from the k-points and their smearing.", "Orbital moments within atomic spheres, in second variation, with the spins along [0.70 −0.30 1] and then along [1 −0.75 −0.23], and positive where parallel to the atom's spin: Cu1 0.041 and 0.041; Cu2 0.019 and 0.042; Cr −0.006 and −0.011 μB.", "In the calculated order, spins are parallel out to 2.98 Å, and opposed in all of the Cr–Cu1 pairs at 3.14 Å and in all of the Cr–Cu2 pairs at 3.19 Å. An element's sites are numbered as they come in the structure. The real crystal's pattern can be another."]}, "run_times": {"this_property": ["r²SCAN single point with force-theorem magnetic anisotropy, 4 runs (13 atoms, 280 k-points, spin-polarised): from 73 s to 4.9 min (2,240-point k-mesh for the non-self-consistent bands) on 16 vCPUs (AMD EPYC), summing to 13 min.", "pymatgen, Ewald sums of magnetic dipoles: 2 s on 4 vCPUs (AMD EPYC).", "Together these used 3.6 vCPU-hours."]}}